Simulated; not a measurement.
{"formula": "KAmHfZrO6", "space_group": "Cm", "property": "band gap", "method": {"name": "HSE06, without phonons or spin–orbit coupling", "program": "our DFT code", "known_error": "We have no test on such magnets, and in our tests on four magnetic dioxides of actinides HSE06 missed the measured gap by 0.3 eV on average."}, "notes": ["With americium this gap may depend on the code: in our one test, of its diiodide, VASP's was 0.4 eV narrower than our DFT code's.", "HSE06 with spin–orbit coupling isn't set up here for magnets.", "Spin–orbit coupling, which is left out, splits a partly filled f shell, and may change this gap markedly.", "Coordinates of k are in the reciprocal axes of the conventional cell.", "The remaining notes are on the crystal's structure and ground state.", "Nearly all the compounds of Am from which the hull is built are copies of like elements' compounds, so a missing competing phase is likelier than usual.", "A partly filled 5f shell has several states in r²SCAN, and a calculation can end in one that is up to 0.1 eV per atom above the lowest, with another gap and another ranking of the magnetic orders. An order of the 5f electrons can distort a crystal far more here than it really does: in our tests it strained a cubic one by 3.5%. In our tests against measurement, r²SCAN bound trivalent americium too weakly, by about 0.8 eV for each Am atom, and tetravalent by 0.4. So it can make americium divalent where it really isn't.", "The ground state's moments on americium are the spins alone, without the orbital moments that spin–orbit coupling brings. In trivalent americium, the usual kind, the orbital moment cancels the spin, so americium may really have no moment.", "r²SCAN puts the filled 5f levels of americium too high and the empty ones too low, so the real gap may be much wider than r²SCAN's, as it was by 1.5 to 2 eV in our tests of three dioxides.", "The ground state's two gaps alone don't show whether spin–orbit coupling has inverted the bands.", "r²SCAN can choose the wrong magnetic order, or give one to a crystal that really has none."], "values": {"band_gap_eV": 3.26, "gap_type": "direct", "valence_top_at": "zone-boundary point k = (0.5, 0.5, −0.5)", "conduction_bottom_at": "zone-boundary point k = (0.5, 0.5, −0.5)", "least_direct_gap_eV": 3.26, "band_gap_with_spin_orbit_eV": null}, "structure": {"cell": {"a": 10.13, "b": 5.814, "c": 5.851, "beta": 125.19}, "sites": [["K", "2a", 0, 0, 0], ["Am", "2a", 0.4491, 0, 0.4261], ["Hf", "2a", 0.7539, 0, 0.2586], ["Zr", "2a", 0.2516, 0, 0.7474], ["O", "2a", 0.0128, 0, 0.4764], ["O", "2a", 0.5162, 0, 0.1061], ["O", "4b", 0.2519, 0.2422, 0.0164], ["O", "4b", 0.3046, 0.2338, 0.5406]], "relaxed_in": "r²SCAN", "starting_structure": "a guess, made by putting other elements into another crystal's structure, with its cell estimated from like compounds, by learned potentials and a fit to DFT's volumes"}, "ground_state": {"method": "r²SCAN", "program": "our DFT code", "energy_above_hull_meV_per_atom": 67, "band_gap_eV": 0.76, "band_gap_with_spin_orbit_eV": 0.49, "magnetic_order": "ferromagnetic"}, "notes_on_the_results": {"notes": ["Both edges belong to the majority spin.", "The conduction bands are as low at a point near k = (0.02, 0.46, 0.49), to within 0.01 eV.", "The remaining notes are on the crystal's structure and ground state.", "The crystal's relaxation began in space group F-43m with 10 atoms in the primitive cell, and didn't keep that symmetry."]}, "run_times": {"this_property": ["Our DFT code, HSE06 single point with band energies, 2 runs (10 atoms, 48 k-points, bands at 6 k-points, spin-polarised): 2.8 to 3.0 min each on 16 vCPUs.", "Our DFT code, PBEsol+U single point, 2 runs (10 atoms, 16 k-points, spin-polarised): 12 to 17 s each on 4 vCPUs (Intel Xeon).", "Our DFT code, PBEsol+U search for the lowest filling of the orbitals (10 atoms, 16 k-points, spin-polarised, light settings): 42 s on 4 vCPUs (Intel Xeon).", "Together these used 98 vCPU-minutes."]}}